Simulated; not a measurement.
{"what": "The passage of one S atom through graphene with a four-atom hole (one C and its three neighbours).", "series": ["Non-metal atoms through graphene with a four-atom hole (one C and its three neighbours) (the atom changes)", "S atoms through openings in graphene (the opening changes)"], "method": "Plane-wave PAW DFT in VASP 6.6.1, with Gaussian smearing of 0.05 eV, and a correction of the energy for the cell's dipole. Structures, and every value that names no other method, are from r²SCAN+rVV10 on a shifted 2×2 k-mesh, at its own lattice constant. Structures, paths and vibrations are on quicker settings (450 eV, coarser grids and softer datasets), and the values under energies are single points at 500 eV. At each minimum and top the next lower total moment was tried too. So was the next higher, if the free guest and the empty sheet have that much, if moments were opposed, or if the gap for turning a spin was under 1.2 eV. Where a low-lying state had two or more unpaired electrons on separate atoms, one start with those opposed was tried as well. The values of HSE06+D3(BJ), rev-vdW-DF2, RPBE+D3(0) are single points at those structures, from r²SCAN+rVV10's lowest spin state and any of another total within 0.4 eV, and not their own minima or saddles. D3 is added by the library dftd3, with no three-body term. Each value under energies includes the change that r²SCAN+rVV10 gave on a shifted 4×4 k-mesh. The periodic cell is neutral, with one guest, and the sheet free-standing, with no substrate or field. Spin is collinear, with no spin–orbit coupling. Energies are static, with no zero-point or thermal terms, except where they say so.", "search": "The learned potential PET-MAD-S 1.6 proposed the structures: it dropped the atom on up to ten spots of each face (or of one, where they're alike) and put it at 16 random places in the sheet, all within 3.1 Å of the defect's middle, and relaxed 1 way through, of which 1 had its minima relaxed in DFT. The minima and tops given here were then relaxed in r²SCAN+rVV10, with every atom free and the cell fixed, by our own optimiser. A hop's images were roughly relaxed across it, each with a spring to its proposed place, and its saddle was then converged with no spring. A saddle's order was tested only in the guest's own vibrations. The atom was also dropped into the widest channel in r²SCAN+rVV10 itself, and straight over the potential's best landing if that lay within the sheet and no other drop had reached it. The potential disfavours an unbonded atom, so DFT also tried it in the widest straight channel, which promised no lower way. The path is the lowest over all those hops, which may be joined through copies by symmetry. Hops that looked far lower than the highest weren't climbed. No path was tried on which the atom stays behind in place of one of the sheet's, or carries one away, so a lower route may exist.", "lab_check": "This kind missed its only measured barrier: r²SCAN+rVV10 gives 4.2 eV for H through flat graphene, four times the 1.0 eV that one lab infers for it (Sun et al., arXiv:1912.09220), perhaps of another process. H's binding to graphene is within 3% of a value inferred from its lifetime on graphite, and Si's bond in graphene's vacancy within 4% of its imaged length. Six of seven observed sites or moments are right. The exception is H on h-BN, which is seen on B in a thin film, and here rests unbonded. Nothing is checked for the chalcogenides, or for a barrier at a defect.", "known_errors": "The search can miss a lower path or minimum. Two random cases that were searched again, harder and from another seed, gave the same within 1 meV, which is too few to say how often. The cell's size is still untested for atoms. The other functionals are at the main one's lattice constant, so part of their spread is strain. In graphene and h-BN, RPBE gains about 0.8 eV for each Å by which the sheet's bonds lengthen in all, which can be most of a low barrier, and rev-vdW-DF2 a third of that. ", "definitions": "A minimum counts if the guest has pulled none of the sheet's atoms from its place and lies within 3.9 Å of the defect's axis, or else only where no other was found. A landing is the lowest such one that an atom dropped from that side relaxed into, which can lie within the sheet, or any lower one on the paths at over 0.5 Å from the middle on that side, if the way from there has the same top. A barrier is the path's top over that landing, so it leaves out the energy to get away again afterwards. The binding energy is the free atom's and the empty sheet's, less that of the deepest minimum that counts, which needn't lie on the path. A height is over the sheet's middle plane, as that lies about the atom. ", "empty_sheet": {"cell": "C68", "lattice_constant_A": 2.456, "faces_are_alike": true, "widest_straight_channel_radius_to_the_nuclei_A": 2.25, "buckling_A": 0.0, "cell_moment_muB": {"r²SCAN+rVV10": 1.0, "HSE06+D3(BJ)": 1.0, "rev-vdW-DF2": 0.01, "RPBE+D3(0)": 0.01}, "about_the_moments": "On the finer k-mesh r²SCAN+rVV10 gives the cell 1.22 μB, so these moments come partly from the coarser one.", "about": "It was relaxed from the lowest form that an earlier search, in our DFT code, had found from starts near the plain cut. One whose atoms have hopped to other sites could be lower.", "largest_move_as_the_opening_relaxed_A": 0.43}, "free_atom_moment_muB": {"r²SCAN+rVV10": 2.0, "HSE06+D3(BJ)": 2.0, "rev-vdW-DF2": 2.0, "RPBE+D3(0)": 2.0}, "outcome": "In r²SCAN+rVV10 the top lies 5.0 eV under the free atom, so the barrier and any rate are only those of moving between two bound sites, and not of getting free. In r²SCAN+rVV10 the opening holds the atom 4.5 eV more tightly than the perfect sheet's face does, so getting away costs more than passing.", "energies": {"barrier_from_above_eV": {"r²SCAN+rVV10": 0.06, "HSE06+D3(BJ)": 0.05, "rev-vdW-DF2": 0.1, "RPBE+D3(0)": 0.17}, "binding_energy_eV": {"r²SCAN+rVV10": 5.06, "HSE06+D3(BJ)": 5.25, "rev-vdW-DF2": 4.78, "RPBE+D3(0)": 4.14}, "top_over_the_free_atom_eV": {"r²SCAN+rVV10": -5.0, "HSE06+D3(BJ)": -5.2, "rev-vdW-DF2": -4.68, "RPBE+D3(0)": -3.97}, "deepest_minimum_over_an_adatom_on_the_perfect_sheet_eV": {"r²SCAN+rVV10": -4.49, "HSE06+D3(BJ)": -4.72, "rev-vdW-DF2": -3.95, "RPBE+D3(0)": -3.53}, "top_over_an_adatom_on_the_perfect_sheet_eV": {"r²SCAN+rVV10": -4.43, "HSE06+D3(BJ)": -4.67, "rev-vdW-DF2": -3.84, "RPBE+D3(0)": -3.36}}, "agreement": {"barrier_from_above": "The 4 functionals span 0.12 eV (200% of r²SCAN+rVV10's value), and agree on the sign.", "binding_energy": "The 4 functionals span 1.11 eV (22% of r²SCAN+rVV10's value), and agree on the sign.", "top_over_the_free_atom": "The 4 functionals span 1.23 eV (25% of r²SCAN+rVV10's value), and agree on the sign.", "note": "At the top the sheet's bonds are 0.08 Å shorter in all than at the landing. By a fit across our cases, that alone raises RPBE+D3(0)'s value by about 0.1 eV, as the sheet isn't at its own lattice constant, so the spread here isn't that of the fully relaxed methods."}, "the_guest's_vibrations_per_cm": {"about": "Harmonic, and negative where imaginary. The sheet is held still, so the top's lowest, which is taken as the one along the path, can be real. Those under about 100, or 200 for H, are within the noise.", "at_the_landing_from_above": [146, 505, 590], "at_the_top": [66, 521, 633]}, "what_zero_point_energy_would_add_to_the_barrier_eV": -0.01, "landing_from_above": {"height_A": 0.57, "nearest_neighbours_A": {"C": [1.68, 1.68]}, "moment_in_the_guest's_paw_sphere_muB": 0.0, "guest_bader_charge_e": 0.5, "largest_move_of_a_sheet_atom_A": 0.51, "sheet_bonds_opened": ["C–C from 1.74 to 2.62 Å"], "cell_moment_muB": 0}, "top_of_the_path": {"height_A": 0.0, "nearest_neighbours_A": {"C": [1.66, 1.66]}, "moment_in_the_guest's_paw_sphere_muB": 0.0, "guest_bader_charge_e": 0.56, "largest_move_of_a_sheet_atom_A": 0.45, "sheet_bonds_opened": ["C–C from 1.74 to 2.63 Å"], "cell_moment_muB": 0, "energy_of_deforming_the_sheet_alone_eV": 1.84}, "held_in_the_widest_channel": {"about": "In r²SCAN+rVV10 on the quicker settings, with the atom held at the height at which that is narrowest, and all else roughly relaxed on a spring. It needn't be a minimum or a saddle.", "over_the_free_atom_eV": 0.55}, "path": {"about": "From above to below, in r²SCAN+rVV10 on the quicker settings and the coarser mesh. Energies count from the landing from above, and the images' include the smearing's entropy. Images are only roughly relaxed, on springs, and can lie a few per cent over a saddle. Of two humps in a hop that mirror each other only one was climbed.", "steps": [{"minimum_eV": 0.0, "height_A": 0.57, "nearest_neighbours_A": {"C": [1.68, 1.68]}}, {"hop": "climbed", "top_eV": 0.09, "images_height_A": [0.57, 0.28, 0.0, -0.34, -0.63], "images_eV": [0.0, 0.06, 0.09, 0.05, 0.01], "images_cell_moment_muB": [0.0, 0.0, 0.0, 0.0, 0.0]}, {"minimum_eV": 0.0, "height_A": -0.57, "nearest_neighbours_A": {"C": [1.68, 1.68]}}], "crosses_this_far_from_the_axis_A": 1.0}, "structures": {"about": "Cartesian positions in Å, from r²SCAN+rVV10, of the guest and then of 24 of the sheet's atoms about its way.", "cell": [[14.737, 0.0, 0.0], [-7.368, 12.762, 0.0], [0.0, 0.0, 14.0]], "empty": ["C -0.87 2.08 0.00", "C -1.16 3.49 0.00", "C 1.37 -1.79 0.00", "C 2.45 -2.76 0.00", "C 2.23 -0.29 0.00", "C 3.61 -0.74 0.00", "C 0.87 2.08 0.00", "C 2.08 1.20 0.00", "C 0.00 4.28 0.00", "C 1.16 3.50 0.00", "C 3.71 -2.14 0.00", "C 3.50 2.02 0.00", "C -4.85 -0.02 0.00", "C -3.61 -0.74 0.00", "C -2.44 -4.19 0.00", "C -1.20 -4.86 0.00", "C -3.71 -2.14 0.00", "C -2.45 -2.76 0.00", "C -2.24 -0.29 0.00", "C -3.50 2.02 0.00", "C -2.09 1.21 0.00", "C 0.00 -4.04 0.00", "C -1.37 -1.79 0.00", "C 0.00 -2.41 0.00"], "landing_from_above": ["S -0.96 -0.55 0.68", "C -0.98 2.20 0.01", "C -1.19 3.58 -0.03", "C 1.41 -1.95 0.01", "C 2.51 -2.82 -0.03", "C 2.23 -0.32 0.00", "C 3.60 -0.77 -0.01", "C 0.84 2.09 0.01", "C 2.04 1.18 0.01", "C 0.00 4.33 -0.03", "C 1.14 3.50 -0.01", "C 3.75 -2.16 -0.03", "C 3.47 2.00 -0.01", "C -4.88 0.03 0.05", "C -3.64 -0.66 0.15", "C -2.42 -4.25 0.05", "C -1.18 -4.94 0.00", "C -3.62 -2.09 0.16", "C -2.39 -2.82 0.15", "C -2.44 0.10 0.25", "C -3.60 2.16 -0.01", "C -2.30 1.49 0.06", "C 0.07 -4.20 -0.01", "C -1.13 -2.16 0.25", "C 0.14 -2.74 0.06"], "top_of_the_path": ["S -0.91 -0.52 0.00", "C -0.99 2.21 0.00", "C -1.19 3.59 0.00", "C 1.42 -1.96 0.00", "C 2.52 -2.83 0.00", "C 2.23 -0.33 0.00", "C 3.60 -0.77 0.00", "C 0.84 2.10 0.00", "C 2.04 1.18 0.00", "C 0.00 4.33 0.00", "C 1.14 3.51 0.00", "C 3.75 -2.17 0.00", "C 3.47 2.00 0.00", "C -4.89 0.03 0.00", "C -3.64 -0.66 0.00", "C -2.41 -4.25 0.00", "C -1.18 -4.94 0.00", "C -3.62 -2.09 0.00", "C -2.39 -2.83 0.00", "C -2.44 0.11 0.00", "C -3.61 2.17 0.00", "C -2.31 1.51 0.00", "C 0.08 -4.21 0.00", "C -1.13 -2.17 0.00", "C 0.15 -2.76 0.00"]}, "run_times": ["r²SCAN+rVV10 relaxations of the perfect sheet's unit in VASP, at eight lattice constants (2 atoms): 292 s on 8 vCPUs (AMD EPYC).", "r²SCAN+rVV10 relaxation in VASP, with any trials of other spin states, 4 runs (68 to 69 atoms): 4,294 to 21,463 s each on 16 vCPUs (AMD EPYC, Intel Xeon).", "a search for resting places and paths, by the learned potential PET-MAD-S 1.6 (69 atoms): 266 s on 8 vCPUs (AMD EPYC).", "r²SCAN+rVV10 relaxation of one image across its path, in VASP, 4 runs (69 atoms): 1,015 to 7,486 s each on 16 vCPUs (AMD EPYC, Intel Xeon).", "r²SCAN+rVV10 search for a saddle in VASP, with the guest's vibrations and any trials of other spin states there (69 atoms): 2,964 s on 16 vCPUs (Intel Xeon).", "single points in VASP, with any trials of other spin states, by r²SCAN+rVV10, rev-vdW-DF2, RPBE+D3(0), 3 runs (68 to 69 atoms): 5,324 to 9,181 s each on 16 vCPUs (AMD EPYC, Intel Xeon).", "single points in VASP, with any trials of other spin states, by r²SCAN+rVV10, HSE06+D3(BJ), 3 runs (68 to 69 atoms): 4,428 to 8,887 s each on 32 vCPUs (AMD EPYC).", "single points in VASP, with any trials of other spin states, by r²SCAN+rVV10 (68 atoms): 4,901 s on 16 vCPUs (AMD EPYC).", "the guest's vibrations by finite differences, in r²SCAN+rVV10, in VASP (69 atoms): 851 s on 16 vCPUs (AMD EPYC).", "single points in VASP, with any trials of other spin states, by r²SCAN+rVV10, rev-vdW-DF2, RPBE+D3(0) (1 atoms): 603 s on 8 vCPUs (AMD EPYC).", "single points in VASP, with any trials of other spin states, by r²SCAN+rVV10, HSE06+D3(BJ) (1 atoms): 312 s on 8 vCPUs (AMD EPYC).", "single points in VASP, with any trials of other spin states, by r²SCAN+rVV10 (1 atoms): 139 s on 8 vCPUs (AMD EPYC)."]}